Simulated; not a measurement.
{"formula": "BiMnO(AsO4)", "space_group": "P-1", "property": "effective masses", "method": {"name": "r²SCAN+U without spin–orbit coupling or phonons, as the bare bands' conductivity masses, averaged over each edge's carriers at 300 K", "program": "The DFT code and BoltzTraP2 26.3.1"}, "notes": ["A carrier's mass is the harmonic mean over directions.", "The distance to the next band is the least at one k-point, among the states within 0.1 eV of the edge.", "Spin–orbit coupling on its heavy atoms can change the masses markedly.", "The moments are held in their order, which a real crystal may have lost at 300 K. Another order, even of nearly the same energy, can halve or double a heavy mass.", "Values are capped at 50 mₑ. A heavier mass is only rough, and the interpolation's noise can make it far too light.", "These masses can depend strongly on the U, and with the same U two codes differed by a quarter in one of our tests. Real carriers in such a crystal may hop as small polarons, which are left out.", "The remaining notes are on the crystal's structure and ground state.", "In our tests on oxides of divalent Mn or Ni, the gap in r²SCAN with a U was mostly too narrow, by up to 1.8 eV.", "With spin–orbit coupling a gap in r²SCAN+U is usually too narrow, so it needn't be nearer the real one than the gap without.", "r²SCAN+U can choose the wrong magnetic order, or give one to a crystal that really has none."], "caution": "Some of these results are doubtful; see the notes after them.", "values": {"electron_mass_mₑ": 1.1, "electron_masses_by_direction_mₑ": {"at 13° from a": 0.7, "at 20° from the normal to the ac plane": 0.95, "at 8° from the normal to the ab plane": 4.1}, "electron_density_of_states_mass_mₑ": 1.9, "effective_density_of_conduction_states_at_300_K_per_cm3": 6.6e+19, "distance_to_the_next_conduction_band_of_its_spin_eV": 0.06, "hole_mass_mₑ": 36, "hole_masses_by_direction_mₑ": {"at 12° from the normal to the ac plane": 15, "at 37° from the normal to the ab plane": "over 50", "at 37° from a": "over 50"}, "hole_density_of_states_mass_mₑ": 16, "effective_density_of_valence_states_at_300_K_per_cm3": 1.6e+21, "distance_to_the_next_valence_band_of_its_spin_eV": 0.29}, "structure": {"cell": {"a": 5.383, "b": 6.922, "c": 6.917, "alpha": 109.42, "beta": 96.45, "gamma": 109.05}, "sites": [["Bi", "2i", 0.0881, 0.027, 0.2565], ["Mn", "2i", 0.3269, 0.7159, 0.8669], ["As", "2i", 0.3489, 0.6193, 0.3224], ["O", "2i", 0.0967, 0.3752, 0.2828], ["O", "2i", 0.2218, 0.7245, 0.1637], ["O", "2i", 0.2637, 0.0469, 0.003], ["O", "2i", 0.3679, 0.407, 0.7397], ["O", "2i", 0.429, 0.7917, 0.5819]], "relaxed_in": "r²SCAN+U (U = 1.7 eV on Mn)", "starting_structure": "a calculated one from the Materials Project"}, "ground_state": {"method": "r²SCAN+U", "program": "dft", "energy_above_hull_meV_per_atom": 0, "magnetic_order": "antiferromagnetic"}, "notes_on_the_results": {"notes": ["Holes: 15.0 mₑ at 12° from the normal to the ac plane, 67 at 37° from the normal to the ab plane and 560 at 37° from a, with a harmonic mean of 36.0. Their density-of-states mass, with all bands and valleys, is 15.9 mₑ. At the edge's own wavevector, the next band of its spin lies 0.37 eV lower. Among the states within 0.1 eV of the edge, that vertical distance falls to about 0.29 eV.", "The magnetic cell is twice as large as the crystal's primitive cell. That folds the bands, so the next band can be the same one, brought from another wavevector.", "The remaining notes are on the crystal's structure and ground state.", "The ground state's band edges weren't searched for again with spin–orbit coupling, so its gap with that may be too wide."], "on_the_method": {"known_error": "We have no test on magnets or on bands as narrow as its holes', whose masses depend strongly on the functional and the U, and whose real carriers often hop as small polarons."}}, "run_times": {"this_property": ["r²SCAN+U single point with band energies, 6 runs (32 atoms, 105 k-points, spin-polarised): from 36 s (bands at 2 k-points) to 3.1 min (bands at 320 k-points) on 16 vCPUs (AMD EPYC), summing to 11 min.", "BoltzTraP2, band interpolation and Boltzmann transport (32 atoms, 12 bands, 574 irreducible k-points): 6 s on 4 vCPUs (AMD EPYC).", "Together these used 3.0 vCPU-hours."]}}